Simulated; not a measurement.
{"formula": "Ca2AgGa2", "space_group": "P4/mbm", "property": "Bader charges", "method": {"name": "r²SCAN, with Bader's analysis of the density", "program": "our DFT code", "known_error": "In our tests on over 100 crystals, our DFT code's and VASP's mean charges of an element differed by 0.01 e in the median, and by about 0.3 e at most, in perchlorates, where our DFT code's match a calculation with all the electrons."}, "notes": ["A Bader charge is not an oxidation state: in a salt it's usually smaller, and in an alloy it also counts how the atoms share the space.", "Our own script averages the atoms' charges, and gives any maximum of the density on a bond between two like atoms of a non-metal or metalloid to those atoms.", "Electrons between the atoms, as in an electride, count as an atom's unless the density has a maximum there."], "structure": {"cell": {"a": 7.138, "c": 4.601}, "sites": [["Ca", "4g", 0.1734, 0.6734, 0], ["Ag", "2b", 0, 0, 0.5], ["Ga", "4h", 0.3734, 0.8734, 0.5]], "relaxed_in": "r²SCAN", "starting_structure": "a calculated one from the Alexandria database"}, "values": {"mean_charges_e": {"Ca": 1.34, "Ag": -0.81, "Ga": -0.93}, "mean_basin_volumes_Å3": {"Ca": 15.1, "Ag": 30.8, "Ga": 28.1}}, "ground_state": {"method": "r²SCAN", "program": "our DFT code", "energy_above_hull_meV_per_atom": 94, "magnetic_order": "none"}, "run_times": {"this_property": ["Our DFT code, r²SCAN single point with Bader charges (10 atoms, 350 k-points): 29 s on 4 vCPUs (Intel Xeon)."]}}